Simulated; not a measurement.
{"formula": "MoS2", "space_group": "R3m", "property": "a dopant's or impurity's charge states, levels and formation energy", "of": {"defect": "Sb on S's site", "site": ["S", "3a", 0, 0, 0.417]}, "series": ["Guests on S's site in MoS2 (R3m)", "Sb on S's site in different crystals"], "results": {"r²SCAN+rVV10": {"method": {"name": "r²SCAN+rVV10 supercell at one k-point, searched from several starting structures in PBEsol, corrected for its size, and set against HSE06's band edges, with the energies of the states that are stable or nearly so from a larger supercell of 96 atoms at four k-points", "program": "VASP 6.6.1 for the supercells and the alignment of the band edges, and our DFT code for the host's permittivities, gap in HSE06 and competing phases, with our own scripts for the search, the relaxations and the size correction", "known_error": "As it's run here, 23 levels of single acceptors were 0.20 eV from measured ones on average, or 48% of their mean depth, and mostly too deep. It gave no value for 1 more, which may be the harder ones. The tests of the method as it's run here weren't blind: the calculation, and our rules for which values count, were refined after results on those cases had been seen, though nothing was fitted to them. With earlier builds and no larger supercell, a blind test missed our pass mark on 15 acceptors, whose depths were 0.20 eV from measured ones on average (75% of the mean depth), and mostly too large. Formation energies were checked only for 8 interstitial 3d metals in Si, and were 0.43 eV (16%) from measured ones on average, and mostly too low.", "formation_energies": "They are VASP's, all shifted by under 0.01 eV, which is our DFT code's difference from it on single points at a charge of −1, each with its own elements. That is because VASP's PAW files here are lighter."}, "values": {"host_band_gap_in_HSE06_eV": 1.43, "stable_charges": [0, -1], "transition_levels": [{"charges": "0/-1", "rests_on": "a hydrogen-like model with r²SCAN's band mass", "above_valence_band_eV": 0.08, "below_conduction_band_eV": 1.34, "kind": "shallow acceptor"}], "formation_energy_with_fermi_level_at_valence_band_top_eV": {"0": 1.21, "-1": 1.29}, "formation_energy_with_fermi_level_in_mid_gap_eV": 0.58, "growth_for_these_energies": {"favours_the_defect": "most", "chemical_potentials_from_elements_at_0_K_eV": {"Sb": -0.04, "S": -1.44}, "in_equilibrium_with": ["solid MoSb₂S from the Materials Project", "solid Mo₂SbS₂ from the Materials Project"]}}, "bader_charges": {"method": "Bader's partition of r²SCAN+rVV10's density in our DFT code, on VASP's structures and spins, in units of e. They are usually much smaller than formal charges.", "by_the_cell's_charge": {"−1": {"guest": 0.17, "atom_that_it_replaces": -0.66, "nearest_neighbours": [{"element": "Mo", "count": 3, "mean_charge": 1.11, "in_the_perfect_crystal": 1.33}, {"element": "S", "count": 9, "mean_charge": -0.71, "in_the_perfect_crystal": -0.66}]}}}, "second_code": {"method": "Our DFT code repeated the stable states in r²SCAN+rVV10 as single points on VASP's structures and spins, with its own PAW files and its own energies of the elements. It then searched each for a lower electronic state, with the spin free and the atoms held. The structures, the band edges, any change in a larger supercell and any hydrogen-like estimate are taken from the first calculation, so those aren't checked.", "formation_energy_from_the_elements_in_mid_gap": {"VASP_eV": 1.98, "dft_eV": 1.98, "difference_as_percent": -0.1}, "search_by_charge": {"−1": "It found no state more than 0.05 eV lower."}}}, "HSE06": {"method": {"name": "HSE06 supercell at one k-point, with the atoms relaxed from where r²SCAN+rVV10 left them after a search in PBEsol, and corrected for its size, with r²SCAN+rVV10's changes of energy in a larger supercell of 96 atoms at four k-points", "program": "Our DFT code, after the semilocal runs in VASP 6.6.1, with our own scripts for the search, the relaxations and the size correction", "known_error": "As it's run here, 22 levels of single acceptors were 0.12 eV from measured ones on average, or 29% of their mean depth. It gave no value for 2 more, which may be the harder ones. The tests of the method as it's run here weren't blind: the calculation, and our rules for which values count, were refined after results on those cases had been seen, though nothing was fitted to them."}, "values": {"host_band_gap_eV": 1.3, "stable_charges": [0, -1], "transition_levels": [{"charges": "0/-1", "rests_on": "a hydrogen-like model with r²SCAN's band mass", "above_valence_band_eV": 0.08, "below_conduction_band_eV": 1.21, "kind": "shallow acceptor"}]}}, "DD-RSH-CAM": {"method": {"name": "DD-RSH-CAM supercell at one k-point, with the atoms relaxed from where r²SCAN+rVV10 left them after a search in PBEsol, and corrected for its size, with r²SCAN+rVV10's changes of energy in a larger supercell of 96 atoms at four k-points", "program": "Our DFT code, after the semilocal runs in VASP 6.6.1, with our own scripts for the search, the relaxations and the size correction", "known_error": "As it's run here, 20 levels of single acceptors were 0.53 eV from measured ones on average, or 122% of their mean depth, and mostly too deep. We count that as a miss. It gave no value for 4 more, which may be the harder ones. The tests of the method as it's run here weren't blind: the calculation, and our rules for which values count, were refined after results on those cases had been seen, though nothing was fitted to them."}, "values": {"host_band_gap_eV": 1.32, "stable_charges": [0, -1], "transition_levels": [{"charges": "0/-1", "rests_on": "a hydrogen-like model with r²SCAN's band mass", "above_valence_band_eV": 0.08, "below_conduction_band_eV": 1.24, "kind": "shallow acceptor"}]}}}, "agreement": "The functionals r²SCAN+rVV10, HSE06 and DD-RSH-CAM agree that this defect can turn negative (an acceptor level), and that it is stable at a charge of 0 and −1. A level counts here however deep it is, and needn't dope the crystal. The one level that can be compared is (0/−1): r²SCAN+rVV10, HSE06 and DD-RSH-CAM make it shallow by the same hydrogen-like model, and differ by under 1% of the gap. These results aren't independent: the hybrids start from r²SCAN+rVV10's structures and spins, or from each other's, and try no other charge, and r²SCAN+rVV10 takes HSE06's band edges.", "formation_energy_from_the_elements_in_mid_gap": {"about": "The guest comes from its element at 0 K, and any atom that it replaces returns to its own, so no compound limits their chemical potentials. The Fermi level is in the middle of HSE06's gap, and each method has its own lowest charge there. The elements have r²SCAN's structures and magnetic orders in each method, but for weak moments and moves worth under 0.05 eV, and any change that r²SCAN found in a larger supercell is added in each. Unless it's noted otherwise, the r²SCAN and rev-vdW-DF2 values are VASP's, shifted by our DFT code's difference from it on single points in r²SCAN. The HSE06 value comes from the same code and supercells as its levels, with no dispersion forces. The rev-vdW-DF2 value comes from single points in VASP on r²SCAN's structures and spins, at each charge within 0.5 eV of the lowest in r²SCAN. HSE06's and rev-vdW-DF2's formation energies haven't been checked against measurements.", "r²SCAN+rVV10": {"program": "VASP, shifted towards our DFT code", "charge": -1, "energy_eV": 1.98}, "HSE06": {"program": "our DFT code", "charge": -1, "energy_eV": 1.83, "by_charge_with_fermi_level_at_valence_band_top_eV": {"−1": 2.48}}, "rev-vdW-DF2": {"program": "VASP, shifted towards our DFT code", "charge": -1, "energy_eV": 1.84}, "agreement": {"on_the_sign": "they agree", "spread_eV": 0.15, "spread_as_percent_of_the_mean_size": 8}}, "explaining_quantities": {"about": "These are for the first supercell, and the charges that came out stable, except those whose energy is only an estimate. Each functional relaxes from the last one's structure, and stops once it's predicted to gain under 8 meV more (16 in r²SCAN, after its first step), so distances may be a few hundredths of an Å off its own minimum, or still the last one's. One k-point can split bonds that should be equal, by as much as 6% for a soft centre in a narrow gap, and so a splitting of that size doesn't show a real distortion. A guest's move off its site may be false too. Orbitals are Kohn–Sham ones at the supercell's one k-point, which misses the band edges, and count from that functional's own valence-band top with no correction for the cell's charge, so they aren't transition levels. The nearest atoms needn't all be bonded.", "host_band_edges_on_r²SCAN+rVV10's_structure_with_the_mean_potentials_aligned": {"r²SCAN+rVV10": {"valence_band_top_eV": 0.0, "conduction_band_bottom_eV": 1.03}, "HSE06": {"valence_band_top_eV": -0.29, "conduction_band_bottom_eV": 1.14}}, "host_static_permittivity_in_r²SCAN_principal_values": [5.9, 14.9, 14.9], "r²SCAN+rVV10": {"moments_and_shares": "within VASP's atomic spheres", "nearest_atoms_of_the_replaced_atom_Å": {"Mo": [2.4, 2.4, 2.4]}, "by_charge": {"-1": {"no_atom_moved_in_this_functional": true, "nearest_atoms_Å": {"Mo": [2.74, 2.74, 2.74], "S": [3.21, 3.22, 3.22, 3.22, 3.22, 3.22, 3.22, 3.23, 3.23]}, "guest_off_its_site_Å": 0.45, "largest_move_of_a_host_atom_Å": 0.07, "the_cell's_moment_μB": 0, "highest_filled_orbital": {"eV": -0.32, "percent_on_the_guest": 10}, "lowest_empty_orbital": {"eV": 1.13, "percent_on_the_guest": 0}}}}, "HSE06": {"moments_and_shares": "Hirshfeld's and Voronoi's, in our DFT code", "nearest_atoms_of_the_replaced_atom_Å": {"Mo": [2.39, 2.39, 2.39]}, "by_charge": {"-1": {"nearest_atoms_Å": {"Mo": [2.71, 2.71, 2.71], "S": [3.21, 3.21, 3.22, 3.22, 3.22, 3.22, 3.28, 3.29, 3.29]}, "guest_off_its_site_Å": 0.42, "largest_move_of_a_host_atom_Å": 0.07, "the_cell's_moment_μB": 0, "highest_filled_orbital": {"eV": -0.4, "percent_on_the_guest": 12}, "lowest_empty_orbital": {"eV": 1.59, "percent_on_the_guest": 1}}}}, "DD-RSH-CAM": {"moments_and_shares": "Hirshfeld's and Voronoi's, in our DFT code", "nearest_atoms_of_the_replaced_atom_Å": {"Mo": [2.39, 2.39, 2.39]}, "by_charge": {"-1": {"no_atom_moved_in_this_functional": true, "nearest_atoms_Å": {"Mo": [2.73, 2.73, 2.73], "S": [3.21, 3.22, 3.22, 3.22, 3.22, 3.22, 3.26, 3.26, 3.26]}, "guest_off_its_site_Å": 0.45, "largest_move_of_a_host_atom_Å": 0.07, "the_cell's_moment_μB": 0, "highest_filled_orbital": {"eV": -0.38, "percent_on_the_guest": 12}, "lowest_empty_orbital": {"eV": 1.59, "percent_on_the_guest": 1}}}}}, "structure": {"host": {"relaxed_in": "r²SCAN+rVV10", "relaxed_by": "our DFT code", "cell": {"a": 3.175, "c": 18.585}, "sites": [["Mo", "3a", 0, 0, 0], ["S", "3a", 0, 0, 0.2497], ["S", "3a", 0, 0, 0.417]], "starting_structure": "a measured one from the Crystallography Open Database"}, "defect_in_r²SCAN+rVV10": {"supercell_vectors_Å": [[6.351, -3.667, -6.195], [0.0, 7.333, -6.195], [6.351, 3.667, 6.195]], "the_16_nearest_atoms_from_the_guest_by_charge_Å": {"-1": [["Mo", 0.0, -1.87, -2.0], ["Mo", -1.62, 0.94, -2.0], ["Mo", 1.62, 0.94, -2.0], ["S", -3.18, 0.01, -0.44], ["S", 3.19, 0.0, -0.44], ["S", -1.59, -2.76, -0.44], ["S", 1.59, -2.76, -0.44], ["S", -1.59, 2.76, -0.44], ["S", 1.6, 2.76, -0.44], ["S", 0.0, -1.85, 2.64], ["S", -1.6, 0.93, 2.64], ["S", 1.6, 0.93, 2.64], ["S", 0.0, 0.0, -3.49], ["Mo", -3.17, -1.84, -1.98], ["Mo", 3.18, -1.84, -1.98], ["Mo", 0.0, 3.68, -1.98]]}}}, "notes": {"on all the methods": ["Charges from +1 to −1 were calculated, in a supercell of 48 atoms whose images lie 9.6 Å apart. There, at one mean-value k-point, away from Γ, VASP relaxed 39 defect structures with PBEsol, and then, with r²SCAN+rVV10, the best at each charge that the defect held. A relaxation stops, often at its first step in the second functional, once it is predicted to gain under 4 meV more in the first or 8 meV in the second (16 after its first step), and that gain is counted. One that runs out of steps may have up to 50 meV left. The size correction (after Kumagai and Oba) uses a static permittivity of 5.9 to 14.9 by axis. That correction takes the crystal as uniform, and served for the search's comparisons of sites, structures and spins in PBEsol and r²SCAN+rVV10, and for relaxation energies. For the formation energies and levels it was then replaced, in each functional and supercell, by a like correction for a Gaussian charge in a stack of dielectric slabs, one for each layer, with 0.7 Å of vacuum between them and the same overall permittivities. That includes a dipole across the nearest gap between layers, whose size was matched to the far atoms' potentials. None of the tests against measurements used the slabs. Of the structures in PBEsol, 8 began from random distortions on the reported site, at charges of 0 and −1. Where PBEsol left other forms near the best there, the lowest few were relaxed in r²SCAN+rVV10 too. That stage found no clearly lower state that is counted. Each of two sites of S had its own search through the charges. The numbers here are for the site S2, on which the defect costs least in r²SCAN+rVV10, to within 0.05 eV, at a charge of −1.", "Each layer's mean position in its plane was held, since in a supercell one defect can make whole layers slide, as it couldn't in a large crystal.", "The levels on the other site are only for information, and are from r²SCAN+rVV10's energies in the first supercell, counted from HSE06's valence-band top. On S1 it costs 0.03 eV more in mid-gap, and has (0/−1) shallow, about 0.083 eV from the valence-band top by a hydrogen-like model.", "Only the nearest neighbours are listed, so longer bonds may be left out.", "An element's sites are numbered in the order in which the structure lists them.", "Every value leaves out spin–orbit coupling, which in r²SCAN+rVV10 narrows the host's gap by 0.03 eV (3%).", "The host was relaxed with its symmetry kept. On a coarser k-mesh that both codes took, VASP's gap with the supercell's PAW files differs from our DFT code's in HSE06 by +0.014 eV (+1.0%), and in DD-RSH-CAM by +0.005 eV (+0.4%).", "DD-RSH-CAM's share of exact exchange comes from the electronic permittivity in r²SCAN, and wasn't made self-consistent. Fitted to the screening in the random-phase approximation on r²SCAN's bands, its inverse range is 1.39 Å⁻¹.", "The search can still miss a lower structure. In 91 settled defects of a random sample, twelve further random starting structures at each charge that they held lowered the least energy at some Fermi level by over 0.1 eV in 11, in r²SCAN's first supercell. The median of those falls was 0.4 eV (17% of the gap), and the largest 1.9 eV. Counting unstable charges too, 27 of 424 states fell by over 0.1 eV. This record's values include no such further random structures.", "To scale any error here, 0.1 eV is 7% of this crystal's gap in HSE06. The tests and other runs of ours that the methods' notes cite mostly used earlier builds of the programs."], "on r²SCAN+rVV10": ["Aligned by the mean electrostatic potential, HSE06's valence-band top lies 0.29 eV below r²SCAN+rVV10's, and its conduction-band bottom 0.11 eV above r²SCAN+rVV10's, whose gap is 1.03 eV with the supercell's settings. Unless it is said below, a deep level stays put while those edges move, so its depth changes by that edge's shift.", "With r²SCAN+rVV10, VASP also relaxed the states that are stable or nearly so in a larger supercell, of 96 atoms whose images lie 12.7 Å apart, and corrected them likewise. That changed their energies by −0.11 eV at 0 and −0.03 eV at −1. In that cell they and the perfect crystal were last relaxed with four k-points in place of one, which by itself changed their energies by up to 0.01 eV, except that a state with a trapped or a widely spread carrier kept one, and takes that change from a state without it. The results include those changes, while the structures are the first cell's. Any other charge takes the change of the nearest one that was repeated. Counting from the valence-band top, the first cell alone gave (0/−1) shallow, about 0.083 eV from the valence-band top by a hydrogen-like model.", "The level (0/−1) is shallow: no deeper state of its hole was found by a search that began in PBEsol, and a hydrogen-like model with a calculated band mass of 0.74 free-electron masses binds it by roughly 0.083 eV.", "At a charge of −1, it has 3 Mo at 2.74 Å and 9 S at 3.22 Å, where S had 3 Mo at 2.40 Å and 6 S at 3.18 Å, and lies 0.4 Å off the site.", "With the Fermi level at the valence-band top, the formation energy is 1.66 eV at a charge of +1. By these runs that charge is never stable, and in a larger cell the defect may not keep it.", "With the Fermi level less than 0.13 eV below the conduction-band bottom its energy is below zero, so it would form until it had pushed the Fermi level back.", "The supercell's shape and volume were held, and the strain around this Sb reaches its images, so the formation energies may be too high or too low.", "The chemical potentials rest on energies at 0 K in r²SCAN+rVV10, by our DFT code, of the elements, the host and any competing phases, each relaxed within its symmetry and searched for lower magnetic states in small cells. Those phases were picked from lists of known and predicted crystals by earlier calculations and learned potentials' estimates, so one may have been missed. Unmeasured cells that seem to be only the host with a little of the guest weren't counted."], "on HSE06": ["Our DFT code then relaxed the perfect cell and three of the defect's structures in HSE06, on the same lattice but without dispersion forces. The perfect cell's atoms moved by up to 0.02 Å, which gained 0.12 eV, and the defect's structures were given the same moves beforehand. The valence-band top and the gap of 1.30 eV are HSE06's by our DFT code for the crystal's own cell, whose atoms were relaxed likewise, but on a k-mesh and with its symmetry kept. That narrowed the gap by 0.13 eV.", "At each structure's end our DFT code searched for a lower electronic state, with the net spin free. The atoms were held in that search, so it can miss a state that is lower only once they have moved. For the states that count it found none more than 0.03 eV lower.", "With r²SCAN+rVV10, VASP also relaxed the states that are stable or nearly so in a larger supercell, of 96 atoms whose images lie 12.7 Å apart, and corrected them likewise. That changed their energies by −0.11 eV at 0 and −0.03 eV at −1. In that cell they and the perfect crystal were last relaxed with four k-points in place of one, which by itself changed their energies by up to 0.01 eV, except that a state with a trapped or a widely spread carrier kept one, and takes that change from a state without it. HSE06 wasn't run in that cell, and its energies at those charges are given the same changes. Any other charge takes the change of the nearest one that was repeated.", "As the Fermi level rises through the gap, the defect's charge goes from 0 to −1. (0/−1) is shallow: no deeper state of its hole was found, and a hydrogen-like model with a calculated band mass of 0.74 free-electron masses binds it by roughly 0.083 eV. No positive state was found to be stable in the gap (though the crossing (+1/−1) lies only 0.24 eV inside the valence band).", "Counting from the valence-band top, the study from r²SCAN+rVV10's energies, in HSE06's gap of 1.43 eV on r²SCAN's structure, has (0/−1) shallow, about 0.083 eV from the valence-band top by a hydrogen-like model.", "At a charge of −1, it has 3 Mo at 2.71 Å and 9 S at 3.21 to 3.29 Å, where S had 3 Mo at 2.39 Å and 6 S at 3.18 Å, and lies 0.4 Å off the site.", "The defect's own relaxation in HSE06 gained 0.01 eV at +1, 0.00 eV at 0 and 0.00 eV at −1.", "A shallow level's depth isn't the hybrid's own, since the model takes the mass and permittivity that the study in r²SCAN used."], "on DD-RSH-CAM": ["Our DFT code then relaxed the perfect cell and three of the defect's structures in DD-RSH-CAM, on the same lattice but without dispersion forces. The perfect cell's atoms moved by up to 0.02 Å, which gained 0.13 eV, and the defect's structures were given the same moves beforehand. The valence-band top and the gap of 1.32 eV are DD-RSH-CAM's by our DFT code for the crystal's own cell, whose atoms were relaxed likewise, but on a k-mesh and with its symmetry kept. That narrowed the gap by 0.13 eV. DD-RSH-CAM's share of exact exchange falls from 100% at short range to 8% at long range, which is the inverse of the crystal's electronic permittivity, and is half way between at 0.3 Å. Where a band edge is made of d levels whose shell isn't full, DD-RSH-CAM's gap can be far too wide: by 1 to 3 eV in the monoxides from MnO to NiO (Liu et al., 2020, J. Phys.: Condens. Matter 32, 015502). In our tests it is 0.7 eV too wide in TiO₂, whose shell is empty, and in LiCoO₂, whose cobalt has no moment, it is 6.5 eV where HSE06 gives 4.2.", "At each structure's end our DFT code searched for a lower electronic state, with the net spin free. The atoms were held in that search, so it can miss a state that is lower only once they have moved. For the states that count it found none more than 0.03 eV lower.", "With r²SCAN+rVV10, VASP also relaxed the states that are stable or nearly so in a larger supercell, of 96 atoms whose images lie 12.7 Å apart, and corrected them likewise. That changed their energies by −0.11 eV at 0 and −0.03 eV at −1. In that cell they and the perfect crystal were last relaxed with four k-points in place of one, which by itself changed their energies by up to 0.01 eV, except that a state with a trapped or a widely spread carrier kept one, and takes that change from a state without it. DD-RSH-CAM wasn't run in that cell, and its energies at those charges are given the same changes. Any other charge takes the change of the nearest one that was repeated.", "As the Fermi level rises through the gap, the defect's charge goes from 0 to −1. (0/−1) is shallow: no deeper state of its hole was found, and a hydrogen-like model with a calculated band mass of 0.74 free-electron masses binds it by roughly 0.083 eV. No positive state was found to be stable in the gap (though the crossing (+1/−1) lies only 0.19 eV inside the valence band).", "Counting from the valence-band top, the study from r²SCAN+rVV10's energies, in HSE06's gap of 1.4 eV, has (0/−1) shallow, about 0.083 eV from the valence-band top by a hydrogen-like model.", "At a charge of −1, it has 3 Mo at 2.73 Å and 9 S at 3.21 to 3.26 Å, where S had 3 Mo at 2.39 Å and 6 S at 3.18 Å, and lies 0.4 Å off the site.", "The defect's own relaxation in DD-RSH-CAM gained 0.01 eV at +1, 0.00 eV at 0 and 0.00 eV at −1.", "A shallow level's depth isn't the hybrid's own, since the model takes the mass and permittivity that the study in r²SCAN used."]}, "run_times": ["HSE06 single point, with a search for lower states, in our DFT code (48 atoms): 139 s on 8 vCPUs (AMD EPYC).", "HSE06 relaxation, with a search for lower states, in our DFT code, 4 runs (48 atoms): 68 to 1,325 s each on 8 vCPUs (AMD EPYC, Intel Xeon).", "HSE06 band edges of the host in our DFT code (3 atoms): 7 s on 16 vCPUs (AMD EPYC).", "HSE06 relaxation of the host's own cell in our DFT code (3 atoms): 12 s on 8 vCPUs (AMD EPYC).", "HSE06 band edges of the host in our DFT code (3 atoms): 26 s on 8 vCPUs (Intel Xeon).", "DD-RSH-CAM single point, with a search for lower states, in our DFT code (48 atoms): 165 s on 8 vCPUs (AMD EPYC).", "DD-RSH-CAM relaxation, with a search for lower states, in our DFT code, 4 runs (48 atoms): 103 to 1,041 s each on 8 vCPUs (AMD EPYC).", "DD-RSH-CAM band edges of the host in our DFT code (3 atoms): 7 s on 16 vCPUs (AMD EPYC).", "DD-RSH-CAM relaxation of the host's own cell in our DFT code (3 atoms): 15 s on 8 vCPUs (Intel Xeon).", "DD-RSH-CAM band edges of the host in our DFT code (3 atoms): 17 s on 8 vCPUs (Intel Xeon).", "HSE06 single point of a reference in our DFT code, 2 runs (2 to 32 atoms): 18 to 44 s each on 8 vCPUs (AMD EPYC).", "r²SCAN+rVV10 single point, with a search for lower states, in our DFT code, 2 runs (48 atoms): 67 to 83 s each on 8 vCPUs (AMD EPYC, Intel Xeon).", "r²SCAN+rVV10 single point of a reference in our DFT code, 2 runs (2 to 32 atoms): 9 to 10 s each on 8 vCPUs (AMD EPYC, Intel Xeon)."]}